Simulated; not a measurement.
{"formula": "C5H12N2O", "space_group": "C2/c", "property": "effective masses", "method": {"name": "r²SCAN+rVV10 without spin–orbit coupling or phonons, as the bare bands' conductivity masses, averaged over each edge's carriers at 300 K", "program": "The DFT code and BoltzTraP2 26.3.1"}, "notes": ["A carrier's mass is the harmonic mean over directions.", "The distance to the next band is the least at one k-point, among the states within 0.1 eV of the edge.", "Coordinates of k are in the reciprocal axes of the conventional cell.", "The remaining notes are on the crystal's structure and ground state.", "In a crystal of molecules, the gap in r²SCAN+rVV10 was typically 35 to 45% narrower than by G₀W₀ in our tests."], "caution": "Some of these results are doubtful; see the notes after them.", "values": {"electron_mass_mₑ": 1.1, "electron_masses_by_direction_mₑ": {"at 14° from [101]": 0.67, "along b": 1.1, "at 17° from [10−1]": 2.1}, "electron_density_of_states_mass_mₑ": 1.1, "effective_density_of_conduction_states_at_300_K_per_cm3": 3e+19, "conduction_bottom_at": "Γ", "distance_to_the_next_conduction_band_eV": 0.34, "hole_mass_mₑ": 3.7, "hole_masses_by_direction_mₑ": {"at 15° from [10−1]": 1.7, "along b": 7.5, "at 12° from [101]": 10}, "hole_density_of_states_mass_mₑ": 6.6, "effective_density_of_valence_states_at_300_K_per_cm3": 4.2e+20, "valence_top_at": "zone-boundary point k = (0.5, 0.5, −0.5)", "distance_to_the_next_valence_band_eV": 0.0}, "structure": {"cell": {"a": 10.141, "b": 6.186, "c": 9.6, "beta": 95.9}, "sites": [["C", "4e", 0, 0.0165, 0.25], ["C", "8f", 0.0503, 0.3068, 0.6092], ["C", "8f", 0.1902, 0.0133, 0.1158], ["H", "8f", 0.0445, 0.3639, 0.8628], ["H", "8f", 0.0434, 0.2863, 0.4954], ["H", "8f", 0.1244, 0.4308, 0.6404], ["H", "8f", 0.1637, 0.0472, 0.0042], ["H", "8f", 0.2109, 0.1656, 0.1703], ["H", "8f", 0.2208, 0.4121, 0.3742], ["O", "4e", 0, 0.2169, 0.25], ["N", "8f", 0.0848, 0.1004, 0.6762]], "relaxed_in": "r²SCAN+rVV10", "starting_structure": "a measured one from the Crystallography Open Database"}, "ground_state": {"method": "r²SCAN+rVV10", "program": "dft", "energy_above_hull_meV_per_atom": 126, "magnetic_order": "none"}, "notes_on_the_results": {"notes": ["The remaining notes are on the crystal's structure and ground state.", "Its volume ends 10% smaller than in the measured structure from which it began. The calculation leaves out thermal and zero-point expansion.", "Another structure of this formula, a measured one (COD 1100992) in space group P2_1/c, made of separate C₅H₁₂ON₂ molecules whose atoms are bonded differently, lies 73 meV per atom below the crystal."], "on_the_method": {"known_error": "We have no test on crystals of molecules or on bands as narrow as its holes', whose masses depend strongly on the functional, and whose real carriers often hop as small polarons."}}, "run_times": {"this_property": ["r²SCAN+rVV10 single point with band energies, 5 runs (40 atoms, 36 k-points): from 10 s (bands at 59 k-points) to 23 s (bands at 320 k-points) on 16 vCPUs (AMD EPYC), summing to 75 s.", "BoltzTraP2, band interpolation and Boltzmann transport (40 atoms, 6 bands, 572 irreducible k-points): 7 s on 4 vCPUs (AMD EPYC).", "Together these used 20 vCPU-minutes."]}}